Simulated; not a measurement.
{"formula": "Sc2FeGeC", "space_group": "P4/mmm", "property": "relaxed structure and formation energy", "method": {"name": "r²SCAN", "program": "dft", "known_error": "On magnetic metals in our tests, it missed measured formation enthalpies by 0.08 eV per atom and volumes by 2% on average. Its competing phases and elements may have used any of our builds. Put on one zero, their energies agreed within 0.13 meV per atom in nine of ten, but about one magnetic run in fifty ended in another state."}, "notes": ["A learned potential took the relaxation's first steps, and DFT finished it. No distortion of lower symmetry was looked for, except any that an order of spins or orbitals brings, so the crystal may be unstable against one.", "The hull is built from a list of measured and predicted phases of these elements, in the same method. Most of those were relaxed by a learned potential and then loosely by DFT, which in a few left the potential's cell as it was.", "In our tests the cohesive energies of 22 transition metals missed by 0.4 eV per atom on average, and a compound carries its elements' errors in proportion.", "The states at the Fermi level are averaged over about 0.1 eV.", "Our list of phases has no other structure of this formula, so none was compared.", "r²SCAN puts the magnetic metals Cr, Fe and Co too low in energy beside many of their compounds, so one that has been made can seem unstable, most of all where that element is among its competing phases. In our tests, the formation energies of CoSb, Co₂P, Zr₂Co, HfCo₂, FeGe, FeSi and Cr₃Si lay about 0.1 to 0.2 eV per atom above measured ones, but those of Pt's alloys with Cr or Fe (CrPt₃, FePt, FePt₃ and Fe₃Pt) lay about as far below.", "r²SCAN can give a metal moments that are too large, or that the real one lacks, and can choose the wrong order."], "values": {"formation_energy_eV_per_atom": -0.6, "energy_above_hull_meV_per_atom": 28, "cohesive_energy_eV_per_atom": 5.44, "band_gap_eV": 0.0, "states_at_fermi_level_per_eV_per_atom": 0.3, "unenhanced_sommerfeld_coefficient_mJ_per_K2_per_mol_of_atoms": 0.7, "density_g_per_cm3": 4.95, "volume_Å3_per_atom": 15.46, "magnetic_order": "antiferromagnetic", "kind_of_order_is_decided_in_this_method": true, "net_moment_μB_per_formula_unit": 0.0, "dimensions_of_bonding": 3, "is_polar": false, "nearest_neighbours_Å": {"Fe–C": 1.89, "Sc–C": 2.26, "Sc–Ge": 2.95}, "neighbours": {"Sc": "2 C at 2.26 Å (180° apart), 4 Fe at 2.95 Å, 4 Ge at 2.95 Å and 4 Sc at 3.19 Å", "Fe": "2 C at 1.89 Å (180° apart), 8 Sc at 2.95 Å and 4 Ge at 3.19 Å", "Ge": "8 Sc at 2.95 Å and 4 Fe at 3.19 Å [cuboctahedron]", "C": "2 Fe at 1.89 Å (180° apart) and 4 Sc at 2.26 Å [CFe₂Sc₄ octahedron]"}, "shortest_distances_of_other_pairs_Å": {"Fe–Fe": 3.79, "Ge–Ge": 3.79}, "lowest_mixture_of_other_formulas": [{"formula": "Sc4Ge2C", "space_group": "I4/mmm", "share_of_atoms": 0.438, "formation_energy_eV_per_atom": -0.89, "structure_is_from": "OQMD"}, {"formula": "Sc2Fe2Ge2C", "space_group": "C2/m", "share_of_atoms": 0.263, "formation_energy_eV_per_atom": -0.529, "structure_is_from": "our own calculations"}, {"formula": "Sc3FeC4", "space_group": "Immm", "share_of_atoms": 0.2, "formation_energy_eV_per_atom": -0.499, "structure_is_from": "the Materials Project"}, {"formula": "Fe", "share_of_atoms": 0.1}], "energy_above_that_mixture_meV_per_atom": 28}, "structure": {"cell": {"a": 4.517, "c": 3.787}, "sites": [["Sc", "2e", 0, 0.5, 0.5], ["Fe", "1a", 0, 0, 0], ["Ge", "1c", 0.5, 0.5, 0], ["C", "1b", 0, 0, 0.5]], "relaxed_in": "r²SCAN", "before_relaxation": {"source": "a calculated one from the Alexandria database", "space_group": "P4/mmm", "cell": {"a": 4.519, "c": 3.716}, "sites": [["Sc", "2e", 0, 0.5, 0.5], ["Fe", "1a", 0, 0, 0], ["Ge", "1c", 0.5, 0.5, 0], ["C", "1b", 0, 0, 0.5]]}}, "notes_on_the_results": {"notes": ["The formation energy is relative to hcp Sc (ferromagnetic in r²SCAN, unlike the real metal; the moments lower that metal by about 40 meV per Sc atom), ferromagnetic bcc Fe, diamond Ge and graphite.", "Its electrons could fill whole bands, but these overlap the next by at least 0.84 eV."]}, "run_times": {"relaxation_and_ground_state": ["The learned potential PET-OMat, first guess at the structure, which DFT may not use (5 atoms): 9 s on 4 vCPUs (AMD EPYC).", "r²SCAN single point, 15 runs: from 5 s (5 atoms, 384 k-points, light settings) to 15 s (10 atoms, 192 k-points, spin-polarised, light settings) on 4 vCPUs (AMD EPYC), summing to 2.4 min.", "r²SCAN single point (10 atoms, 588 k-points, spin-polarised): 15 s on 16 vCPUs (AMD EPYC).", "r²SCAN relaxation (5 atoms, 448 k-points, spin-polarised, 6 steps): 18 s on 4 vCPUs (AMD EPYC).", "r²SCAN relaxation, 4 runs (spin-polarised): from 8 s (5 atoms, 1,134 k-points, 4 steps) to 21 s (10 atoms, 588 k-points, 4 steps) on 16 vCPUs (AMD EPYC), summing to 56 s.", "r²SCAN single point with band energies (10 atoms, 588 k-points, bands at 247 k-points, spin-polarised): 26 s on 16 vCPUs (AMD EPYC).", "Together these used 37 vCPU-minutes."]}}